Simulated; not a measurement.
{"material": "amorphous Si₈₀Zr₂₀ oxide", "nominal_atomic_percent": {"O": 66.67, "Si": 26.67, "Zr": 6.67}, "how_its_cells_were_made": "The learned potential PET-MAD-S 1.6 cooled 6 melts of about 102 atoms (starting temperature 4100 to 4500 K) at 90 to 99 K/ps, with its pressure corrected to DFT's, to 45% of their starting temperature, and then to 300 K in a few ps. VASP, in r²SCAN+rVV10 without spin, then relaxed each glass's atoms and volume at 0 K. Springs kept the hot anions from pairing. So fast a quench leaves more disorder than a real glass has, and the composition may really crystallise or unmix.", "cell": "Number 1 of 6. One cell's values scatter about the glass's.", "atoms_in_the_cell": {"O": 68, "Si": 27, "Zr": 7}, "structure": {"method": "A learned potential's quench, last relaxed in r²SCAN+rVV10 by our DFT code.", "cubic_cell_side_angstrom": 11.409, "positions_angstrom": {"O": [[3.44, 9.35, 4.33], [5.06, 8.44, 10.54], [9.98, 10.92, 9.19], [8.49, 2.32, 9.2], [9.28, 5.45, 1.55], [0.36, 6.54, 2.1], [1.59, 10.14, 9.85], [10.52, 3.16, 7.68], [3.72, 2.55, 9.69], [5.63, 3.19, 4.91], [1.31, 8.96, 2.94], [8.99, 9.18, 7.05], [8.34, 2.63, 6.43], [6.04, 5.81, 9.21], [7.71, 10.83, 5.45], [1.75, 0.97, 0.62], [11.26, 5.14, 11.3], [3.6, 4.83, 5.49], [9.25, 9.75, 11.36], [6.01, 9.11, 3.38], [4.49, 3.2, 7.29], [3.17, 6.37, 11.38], [1.87, 3.17, 7.8], [5.37, 6.44, 4.18], [6.08, 5.2, 6.65], [9.34, 3.33, 2.96], [6.0, 0.31, 3.09], [10.71, 0.48, 0.08], [4.66, 4.28, 11.39], [3.28, 8.07, 8.72], [6.67, 8.48, 5.95], [2.24, 6.63, 3.94], [10.2, 7.48, 0.3], [1.41, 11.05, 4.62], [4.25, 9.5, 6.78], [10.24, 10.87, 4.6], [3.29, 7.29, 6.22], [11.25, 1.86, 4.92], [2.11, 3.93, 0.29], [10.17, 4.94, 5.28], [8.15, 0.63, 11.0], [1.14, 5.73, 6.14], [0.62, 0.97, 8.04], [7.79, 7.01, 7.74], [8.35, 1.35, 4.17], [3.33, 5.06, 8.76], [9.72, 8.05, 9.27], [7.01, 4.3, 2.24], [1.5, 9.26, 7.15], [8.24, 4.6, 8.16], [3.83, 10.72, 0.3], [6.22, 2.34, 10.6], [6.46, 9.8, 0.98], [7.61, 7.85, 10.89], [0.39, 2.92, 9.93], [11.21, 7.33, 4.54], [5.21, 0.48, 6.19], [11.36, 2.79, 1.09], [3.68, 4.99, 2.23], [5.85, 7.13, 1.24], [0.01, 0.61, 2.6], [6.61, 10.34, 7.76], [8.47, 3.18, 0.35], [4.19, 1.8, 0.86], [2.96, 11.28, 2.62], [8.24, 10.42, 2.86], [10.39, 6.93, 7.01], [4.29, 11.16, 8.73]], "Si": [[0.08, 0.44, 4.2], [7.51, 9.66, 6.59], [7.0, 5.62, 7.94], [7.82, 2.17, 10.67], [9.5, 11.18, 10.71], [3.34, 3.48, 8.4], [6.26, 8.35, 0.26], [2.55, 6.04, 5.42], [9.22, 7.73, 7.77], [8.88, 3.15, 7.87], [0.48, 2.55, 8.35], [2.3, 10.14, 3.59], [0.56, 3.7, 11.32], [4.97, 4.14, 6.06], [2.93, 8.57, 7.19], [5.08, 10.81, 7.38], [11.04, 6.21, 5.72], [8.53, 4.02, 1.76], [0.92, 7.42, 3.35], [8.72, 11.17, 4.2], [9.16, 8.27, 10.79], [6.63, 10.3, 2.52], [4.7, 2.69, 10.99], [3.28, 4.93, 0.68], [0.24, 1.2, 1.13], [3.21, 0.52, 1.15], [10.64, 6.13, 1.01]], "Zr": [[4.25, 6.5, 9.72], [3.56, 9.87, 10.02], [5.06, 8.27, 4.84], [0.37, 10.51, 8.42], [9.67, 3.05, 4.86], [6.33, 1.33, 4.79], [5.56, 5.62, 2.46]]}}, "density": {"method": "The volume that VASP's r²SCAN+rVV10 gave after the learned potential's quench.", "known_error": "It was 4% from the measured density (root mean square) in 45 oxide glasses and dense films.", "g_per_cm3": 2.78}, "thermal_conductivity": {"method": "Calculated by the harmonic theory of Allen and Feldman, in r²SCAN+rVV10 without spin, by our plane-wave PAW DFT code. That relaxed the cell's atoms again at its volume, to 0.003 eV/Å, and found its force constants by perturbation theory, at 500 eV and Γ. They were interpolated to 4×4×4 wavevectors, with the long-ranged forces of the Born charges. A mode's diffusivity sums its couplings to the others by the heat flux, and we gave that sum's delta function a Gaussian's standard deviation of 1.4 meV, which is four spacings of the lower half of the modes. The modes have Bose–Einstein statistics, and the structure is frozen at every temperature. Anharmonicity, the long free paths of sound waves, any electrons' heat and a film's interfaces are left out.", "known_error": "It usually reads low, and it failed its check on films. For about 55 bulk oxide glasses at room temperature, it gave a median 0.8 of the measured value, and 0.65 to 1.1 for eight in ten. About a quarter of those were measured as diffusivities, which we multiplied by our own heat capacities. For 19 oxide and nitride films the median was 0.8 too, but that range was 0.5 to 1.6, and it predicted the changes between one laboratory's films no better than assuming none. In–Zn and In–Ga–Zn oxides read 0.45 to 0.75, and no oxide of Hf or Zr could be checked. Other temperatures are nearly unchecked, and the cold values can be much lower still, as Si₃N₄'s was at 100 K.", "cautions": ["Some of these results are doubtful; see the notes after them."], "at_300_k_w_per_m_k": 0.803, "along_x_y_and_z_at_300_k_w_per_m_k": [0.905, 0.807, 0.697], "by_temperature_w_per_m_k": {"100 K": 0.439, "150 K": 0.581, "200 K": 0.679, "250 K": 0.749, "300 K": 0.803, "400 K": 0.878, "500 K": 0.926, "600 K": 0.958}, "notes_on_the_results": {"cautions": ["In this cell, some interpolated modes away from Γ are imaginary, and are left out."]}}, "dielectric_response": {"method": "Perturbation theory in r²SCAN+rVV10 by our DFT code, on a shifted 2×2×2 mesh, with the ions' part from the harmonic modes at Γ. One soft mode can dominate that part in a cell.", "known_error": "These weren't themselves checked against measurements. In 356 oxide cells both constants were a median 2% above those of a method in VASP, whose static constant erred by about 25% against measured oxides. That one was 1.6 to 1.8 times too high for five of nine films with much La or Zr, and only 0.4 to 0.6 of the four highest measured constants, those of Nb₂O₅, SrTa₂O₆, LaLuO₃ and a bismuth borate.", "electronic_dielectric_constant": 2.52, "static_dielectric_constant": 5.53, "mean_born_charges_e": {"O": -1.79, "Si": 3.38, "Zr": 4.29}}, "run_times": ["r²SCAN+rVV10 relaxation, perturbation theory with a field and Allen–Feldman sums in our DFT code (102 atoms): 488 s on 16 vCPUs (AMD EPYC)."]}